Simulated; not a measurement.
{"formula": "SrLaMgTaO6", "space_group": "Pc", "property": "point defect", "of": {"defect": "Ca on La's site"}, "method": {"name": "r²SCAN supercell at one k-point, searched from several starting structures in PBEsol, relaxed in VASP, given its energies by single points in our DFT code, corrected for its size, and set against HSE06's band edges", "program": "VASP 6.6.1 for the supercells' structures, with our DFT code for their energies, our DFT code for the band edges and the permittivity, and pydefect 0.10.1 for the correction", "known_error": "Twenty-four acceptors' levels were 0.26 eV from measured ones on average, and mostly too deep, and localised holes were up to 0.8 eV too deep; formation energies were 0.5 eV off for Schottky and Frenkel pairs, nearly all in halides, and a like calculation of neutral oxygen vacancies was 0.8 eV off. All those tests but the oxygen vacancies' had VASP's energies for the supercells, and not our DFT code's. The cells weren't relaxed again in our DFT code, which would usually change the energies only slightly. A capture's relaxation and emission peak are more sensitive to that."}, "notes": ["Charges from +1 to −1 were calculated, in a supercell of 80 atoms whose images lie 11.3 Å apart. There, at one mean-value k-point, away from Γ, VASP relaxed ten defect structures with PBEsol, and then, with r²SCAN, the best at each charge that the defect held. A relaxation stops, often at its first step in the second functional, once it is predicted to gain under 4 meV more in the first or 8 meV in the second, and that gain is counted. One that runs out of steps may have up to 50 meV left. The size correction (after Kumagai and Oba) uses a static permittivity of 23 to 25 by axis.", "The remaining notes are on the crystal's structure and ground state.", "In a wide-gap oxide of Ti, V, Nb, Ta, Mo or W, the gap in r²SCAN is typically 0 to 15% below the measured edge of absorption, by our tests."], "caution": "Some of these results are doubtful; see the notes after them.", "structure": {"cell": {"a": 5.629, "b": 5.666, "c": 9.751, "beta": 125.24}, "sites": [["Sr", "2a", 0, 0.2248, 0], ["La", "2a", 0.4856, 0.2854, 0.4982], ["Mg", "2a", 0.2448, 0.248, 0.7501], ["Ta", "2a", 0.7448, 0.247, 0.2497], ["O", "2a", 0.0004, 0.4804, 0.7882], ["O", "2a", 0.068, 0.0427, 0.2914], ["O", "2a", 0.4407, 0.4652, 0.2169], ["O", "2a", 0.5013, 0.0345, 0.7092], ["O", "2a", 0.5651, 0.2691, 0.0067], ["O", "2a", 0.9074, 0.2355, 0.4943]], "relaxed_in": "r²SCAN", "starting_structure": "a calculated one from the Materials Project"}, "values": {"host_band_gap_eV": 5.8, "stable_charges": [1, 0, -1], "transition_levels": [{"charges": "+1/0", "above_valence_band_eV": null, "below_conduction_band_eV": null}, {"charges": "0/-1", "above_valence_band_eV": 0.97, "below_conduction_band_eV": 4.83, "kind": "hole localised at the defect"}], "formation_energy_with_fermi_level_at_valence_band_top_eV": {"+1": null, "0": 1.52, "-1": 2.5}, "formation_energy_with_fermi_level_in_mid_gap_eV": -0.4, "growth_for_these_energies": {"favours_the_defect": "most", "chemical_potentials_from_elements_at_0_K_eV": {"Ca": -5.34, "La": -7.75}, "in_equilibrium_with": ["O₂ gas at 1000 K and 1 bar", "solid Sr₃MgTa₂O₉ from our own calculations", "solid CaO from the Materials Project", "solid MgO from the Materials Project", "solid CaLaMgTaO₆ from the Materials Project"]}, "unpaired_electrons": {"+1": null, "0": 1, "-1": 0}, "capture_of_a_carrier": {"charge_before": 0, "captures": "electron", "zero_phonon_line_eV": 4.83, "relaxation_energy_eV": 1.41, "mean_phonon_energy_meV": 51, "huang_rhys_factor": 27.6, "classical_barrier_to_nonradiative_capture_eV": 2.07, "emission_peak_if_radiative_eV": 3.42, "emission_width_at_300_K_eV": 0.73}}, "ground_state": {"method": "r²SCAN", "program": "our DFT code", "energy_above_hull_meV_per_atom": 0, "magnetic_order": "none"}, "notes_on_the_results": {"notes": ["Aligned by the mean electrostatic potential, HSE06's valence-band top lies 0.75 eV below r²SCAN's, and its conduction-band bottom 0.41 eV above r²SCAN's, whose gap is 4.65 eV with the supercell's settings. These values leave out spin–orbit coupling, which narrows the ground state's gap by 0.04 eV. Unless it is said below, a deep level stays put while those edges move, so its depth changes by that edge's shift.", "The formation energies and levels are from single points in our DFT code with r²SCAN, at the same k-point, on the structures that VASP relaxed: the perfect cell's and the defect's at charges of +1 and −1, and also as the trapped hole distorts it. The elements' energies are our DFT code's too, as the chemical potentials are. The structures, the spins, the orbitals that decide which states count and the relaxation that follows a capture are VASP's. So are r²SCAN's own gap and band edges above, and the energy by which the perfect crystal traps a carrier, which therefore compares only roughly with the energies here.", "The level (+1/0) isn't settled, since if the localised hole comes out too deep, it comes out too near the valence band. At the level (0/−1) the hole is localised on a pair of O that were 2.75 Å apart. Its energy is taken from the orbital that it empties, in the distorted cell with that orbital filled, since r²SCAN would spread it out, and moves with the valence-band top from r²SCAN to HSE06.", "At a charge of −1, it has 8 O at 2.41 to 2.93 Å, where La had 8 O at 2.41 to 2.86 Å. At a charge of +1, it has 9 O at 2.30 to 3.04 Å, where La had 8 O at 2.41 to 2.86 Å, and lies 0.4 Å off the site, and one O atom has moved 1.1 Å off its site, and two O have formed a bond of 1.52 Å. At a charge of 0 the defect has the localised hole. It is shared by two O, which close from 2.75 to 2.40 Å and hold 48% and 40% of its orbital.", "At a charge of 0 the defect can capture an electron from the conduction-band bottom, which frees 4.83 eV. The atoms then move, by 3.5 amu^½ Å in mass-weighted distance, and give 1.41 eV to phonons, so the emission peaks at 3.42 eV. Of that relaxation, 0.36 eV is the correction for the cell's size, mostly for the ions' polarisation beyond it. The motion and its forces are only those within the cell. By the forces that set off that motion, the phonons' mean energy is 51 meV, and so the Huang–Rhys factor is 28. That makes the band 0.63 eV wide at half its height in the cold, and 0.73 eV at 300 K. The two states' parabolas cross 2.1 eV up, which is the classical barrier to capture without light. Any error in HSE06's gap passes into these energies. Stiff modes rule the phonons' mean energy, so the Huang–Rhys factor is a lower bound. The electron is taken from its band's edge, though by this method it first traps itself in this crystal, by 0.68 eV, which would lower the zero-phonon line by as much. In our tests in GaN, this method's emission peaks were 0.15 to 0.9 eV too low.", "Much of the conduction-band bottom lies on La, whose 4f levels r²SCAN misplaces, so the defect's levels are less sure than usual.", "By this method a hole also traps itself in the perfect crystal, by 0.72 eV, so no more than the rest of its depth binds it to the defect.", "O₂ is taken as no richer than at 1000 K and 1 bar, and all else is at 0 K. With the Fermi level less than 3.30 eV below the conduction-band bottom its energy is below zero, so it would form until it had pushed the Fermi level back.", "The charge 0 is stable by only 0.19 eV, which is within this method's error, so it may not be stable at all. This Ca has no valence electron left to give once the defect's charge is −1, so at +1 the further holes are on the host's atoms. Only the nearest neighbours are listed, so longer bonds may be left out. In such a compound of Ta, HSE06's gap may be too wide as well as too narrow, and the levels' depths err with it. The edges' error also passes into the formation energies of charged states, and of those with a shallow or localised carrier.", "With two or more holes, this defect may have a lower structure than the search found, since two O atoms can then bond, and not every pair was tried. So the values that this is likeliest to change aren't given, and the others are for the structures that were found."]}, "run_times": {"this_property": ["Our DFT code, r²SCAN single point (20 atoms, 36 k-points): 13 s on 4 vCPUs (Intel Xeon).", "Our DFT code, HSE06 single point with band energies (20 atoms, 24 k-points, bands at 2 k-points): 91 s on 16 vCPUs (AMD EPYC).", "Our DFT code, r²SCAN single point with band energies (20 atoms, 80 k-points, bands at 4 k-points): 25 s on 4 vCPUs (Intel Xeon).", "Our DFT code, r²SCAN DFPT Γ-point phonons, permittivity and Born charges with their ground state (20 atoms, 36 k-points, further k-points of its own for the field's response): 65 s on 16 vCPUs (AMD EPYC).", "pydefect, finite-size charge corrections, 25 runs: 2 to 4 s each on 4 vCPUs, summing to 64 s.", "Our DFT code, r²SCAN single point, 4 runs (80 atoms, 1 k-point): from 23 s (charged cell) to 95 s on 4 vCPUs (Intel Xeon), summing to 3.3 min.", "Our DFT code, r²SCAN single point with band energies (20 atoms, 80 k-points, bands at 14 k-points): 35 s on 4 vCPUs (Intel Xeon).", "Its runs, timed or not, include those on the perfect crystal, and any on an element, but not those behind its hull of competing phases."]}}